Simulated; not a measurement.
{"formula": "MnZr(AsO4)2", "space_group": "I-4m2", "property": "lattice thermal conductivity", "of": {"temperature_K": 300}, "method": {"name": "the phonons' Boltzmann equation with three-phonon, four-phonon and isotope scattering but none by spins, and wave-like tunnelling between branches, on forces from r²SCAN+U", "program": "The DFT code, phono3py 4.13 and FourPhonon 1.3, with our own scripts for the force constants", "known_error": "In our test of r²SCAN near 300 K on 44 crystals that are bonded in three dimensions, it lay typically 13% above single crystals' measured values and 50% above polycrystals', and one in ten was off by a factor of 2. None of those was a metal or a magnet, or held hydrogen."}, "notes": ["The crystal is taken as perfectly ordered, and any mixing of its elements on one kind of site, as in a solid solution, would usually lower the conductivity, and greatly if their masses differ widely.", "The conductivity is a mean over directions, for the perfect lattice as it is at 0 K, whether or not that survives to this temperature.", "The force constants were fitted to the forces in 58 randomly displaced supercells, with Born charges found by perturbation theory with PBEsol+U, on the crystal as relaxed in that, with a U of 3.9 eV on Mn.", "The strongest bonds set the cubic forces' share, which says little of a loosely held atom.", "The carriers' medians are weighted by the heat that each mode carries, and that of the free path needn't be the product of the other two. These medians follow whichever modes still carry the heat, so more scattering can raise them.", "Branches are counted from the lowest at each wavevector.", "The phonons' mesh has 686 wavevectors, and a listed mode's share of the heat is that of all its equivalent wavevectors together. The modes nearest Γ also stand for the longer waves that the mesh misses, so their shares, and those of the lowest frequencies, depend on the mesh.", "Tunnelling between branches is in the conductivity, and is left out of the shares of the heat and of the medians.", "An element's sites are numbered in the order in which the structure lists them.", "The heat capacity and the diffusivity too are the vibrations' alone.", "Wavevectors q are in the reciprocal axes of the conventional cell.", "The remaining notes are on the crystal's structure and ground state.", "In our tests on oxides of divalent Mn or Ni, the gap in r²SCAN with a U was mostly too narrow, by up to 1.8 eV.", "r²SCAN+U can choose the wrong magnetic order, or give one to a crystal that really has none."], "structure": {"cell": {"a": 6.79, "c": 6.148}, "sites": [["Mn", "2a", 0, 0, 0], ["Zr", "2c", 0, 0.5, 0.25], ["As", "2b", 0, 0, 0.5], ["As", "2d", 0, 0.5, 0.75], ["O", "8i", 0.191, 0, 0.6742], ["O", "8i", 0.3173, 0, 0.0628]], "relaxed_in": "r²SCAN+U (U = 1.7 eV on Mn)", "starting_structure": "a calculated one from the Alexandria database"}, "values": {"conductivity_W_per_m_K": 6.9, "conductivity_by_axis_W_per_m_K": {"a": 6.4, "b": 6.4, "c": 7.9}, "isotopically_pure_conductivity_W_per_m_K": 6.9, "conductivity_in_100_nm_grains_W_per_m_K": 5.0, "conductivity_by_axis_within_one_100_nm_grain_W_per_m_K": {"a": 4.7, "b": 4.7, "c": 5.8}, "frequency_below_which_heat_is_carried_in_100_nm_grains_cm-1": {"50%": 99, "90%": 240}, "percent_of_heat_by_the_lowest_three_branches_in_100_nm_grains": 62, "lattice_thermal_diffusivity_mm2_per_s": 2.7, "isochoric_heat_capacity_MJ_per_m3_K": 2.57, "heat_carriers": {"median_free_path_nm": 25, "median_speed_km_per_s": 3.3, "median_lifetime_ps": 6.4, "percent_of_heat_capacity_that_carries_half_the_heat": 1.2}, "frequency_below_which_heat_is_carried_cm-1": {"50%": 81, "90%": 201}, "percent_of_heat_by_frequency_cm-1": {"0 to 50": 21, "50 to 100": 42, "100 to 150": 18, "150 to 200": 9, "200 to 250": 3, "250 to 300": 3, "over 300": 4}, "percent_of_heat_by_branch": {"1": 30, "2": 21, "3": 19, "4": 4, "5": 3, "6": 5, "7 to 36": 17}, "modes_that_carry_the_most_heat": [{"branch": 1, "at": "q = (1/7, 0, 0)", "equivalent_wavevectors": 4, "frequency_cm-1": 18, "speed_km_per_s": 2.5, "lifetime_ps": 140, "percent_of_heat": 4.2}, {"branch": 3, "at": "q = (1/7, 0, 1/7)", "equivalent_wavevectors": 8, "frequency_cm-1": 79, "speed_km_per_s": 7.4, "lifetime_ps": 8.2, "percent_of_heat": 3.8}, {"branch": 2, "at": "q = (1/7, 0, 0)", "equivalent_wavevectors": 4, "frequency_cm-1": 27, "speed_km_per_s": 3.8, "lifetime_ps": 53, "percent_of_heat": 3.5}, {"branch": 1, "at": "q = (1/7, 0, 1/7)", "equivalent_wavevectors": 8, "frequency_cm-1": 34, "speed_km_per_s": 3.4, "lifetime_ps": 32, "percent_of_heat": 3.0}, {"branch": 3, "at": "q = (0, 0, 1/7)", "equivalent_wavevectors": 2, "frequency_cm-1": 66, "speed_km_per_s": 8.3, "lifetime_ps": 16, "percent_of_heat": 3.0}, {"branch": 3, "at": "q = (1/7, 0, 0)", "equivalent_wavevectors": 4, "frequency_cm-1": 50, "speed_km_per_s": 7.0, "lifetime_ps": 13, "percent_of_heat": 2.8}, {"branch": 3, "at": "q = (1/7, 1/7, 1/7)", "equivalent_wavevectors": 8, "frequency_cm-1": 88, "speed_km_per_s": 6.9, "lifetime_ps": 6.4, "percent_of_heat": 2.2}, {"branch": 3, "at": "q = (1/7, 1/7, 0)", "equivalent_wavevectors": 4, "frequency_cm-1": 61, "speed_km_per_s": 6.0, "lifetime_ps": 14, "percent_of_heat": 1.9}], "heat_capacity_weighted_anharmonic_linewidth_percent_of_frequency": 1.7, "cubic_forces_at_classical_thermal_displacements_percent_of_harmonic": 15, "four_phonon_percent_of_heat_carrying_phonons_scattering": 8, "tunnelling_percent_of_conductivity": 6}, "ground_state": {"method": "r²SCAN+U", "program": "dft", "energy_above_hull_meV_per_atom": 0, "magnetic_order": "antiferromagnetic"}, "notes_on_the_results": {"notes": ["The forces are those of the antiferromagnetic state that was calculated, at 0 K. Its spins then have less symmetry than the crystal, so the fit averages the force constants over their domains, and misses the harmonic forces by 0.8%. Heat that the spins carry is left out, and so is their scattering of phonons. That scattering would lower the lattice's part, above all where the spins are disordered. In our test at 300 K, MnF₂, MnO and MnTe, and NiO and Fe₂O₃ with a U, came out at 0.7 to 1.4 times their measured conductivities, but Cr₂O₃ at 3.4 times.", "The conductivity would be 9% higher without four-phonon scattering, and 1% higher in the relaxation-time approximation.", "Our own correction for the longest sound waves, which phono3py's mesh samples poorly, gives 12% of the conductivity.", "The grains' walls are taken to scatter every phonon. The conductivity in grains includes 0.39 W/(m K) of tunnelling, which was calculated again with the walls' scattering added to the modes' widths. The values by axis within one grain include tunnelling.", "Tunnelling isn't calculated again for the mean values without four-phonon scattering and with one isotope of each element, but is held at 0.38 W/(m K).", "By the fitted force constants, the lowest optical mode at Γ is 90 cm⁻¹, moving the atoms mostly perpendicular to c, with 100% of its kinetic energy on O (55% on O1 and 45% on O2); and the lowest mode of the waves that double the cell, at the zone-boundary point q = (0, 0, 1), is 82 cm⁻¹, moving the atoms mostly perpendicular to c, with 35% of its kinetic energy on As (21% on As2 and 14% on As1), 24% on Zr, 22% on O (14% on O2) and 20% on Mn. A mode can be low because its atoms are heavy, so these shares needn't show which atom is held most loosely.", "A separate calculation of its harmonic spectrum, by frozen waves, found no imaginary mode at its own wavevectors."]}, "run_times": {"this_property": ["Drawing of randomly displaced supercells: 3 s on 4 vCPUs (AMD EPYC).", "r²SCAN+U single point, 62 runs (spin-polarised): from 10 s (72 atoms, 4 k-points) to 60 s (120 atoms, 6 k-points) on 16 vCPUs, summing to 32 min.", "PBEsol+U single point (24 atoms, 32 k-points, spin-polarised): 21 s on 4 vCPUs (AMD EPYC).", "PBEsol+U single point (24 atoms, 144 k-points, spin-polarised): 18 s on 16 vCPUs (AMD EPYC).", "PBEsol+U relaxation (24 atoms, 32 k-points, spin-polarised, 6 steps): 16 s on 16 vCPUs (AMD EPYC).", "PBEsol+U single point with band energies, 2 runs (24 atoms, 144 k-points, spin-polarised): 19 s (bands at 15 k-points) and 37 s (bands at 57 k-points) on 16 vCPUs (AMD EPYC).", "PBEsol+U DFPT permittivity and Born charges with their ground state (24 atoms, 48 k-points, further k-points of its own for the field's response, spin-polarised): 57 s on 16 vCPUs (AMD EPYC).", "phono3py and FourPhonon, phonon Boltzmann transport with three-phonon scattering and randomly sampled four-phonon processes, after a fit of force constants to given forces (12 atoms, 686 three-phonon q-points): 3.9 min on 16 vCPUs (AMD EPYC).", "Together these used 10 vCPU-hours."]}}